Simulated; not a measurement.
{"formula": "CaS", "space_group": "Fm-3m", "property": "Seebeck coefficient against doping and temperature", "of": {"carriers": "electrons"}, "method": {"name": "Boltzmann equation at a constant relaxation time, on HSE06's bands with spin–orbit coupling, as our own script fitted them to its levels and r²SCAN's", "program": "The DFT code and BoltzTraP2 26.3.1"}, "notes": ["BoltzTraP2 interpolated the bands from 108 k-points that symmetry leaves distinct, and misses further points near the edges by about 1 meV.", "Each mass is that of one parabolic band with as many electrons and the same conductivity or Seebeck coefficient.", "While one sign of carrier conducts, the coefficient depends on how the relaxation time changes with energy, and not on its length. The second set of values has scattering in proportion to the density of states, which in doped crystals missed measurements by more, nearly always falling short, and sometimes had the wrong sign.", "The highest power factor is sought among the dopings of 10¹⁷ to 10²¹ per cm³ that give the coefficient the carriers' own sign, and leave the Fermi level within 0.5 eV of the gap.", "Doping only moves the Fermi level in the static crystal's bands, which is crude at 10²¹ per cm³. Phonon drag and polarons are left out, and whether the crystal can be so doped or so heated isn't calculated.", "The remaining notes are on the crystal's structure and ground state.", "The gap in r²SCAN is typically 20 to 30% too narrow, by our tests."], "caution": "Some of these results are doubtful; see the notes after them.", "values": {"net_doping_per_cm3": [1e+18, 1e+19, 1e+20, 1e+21], "seebeck_coefficient_microvolt_per_K": {"300 K": [-496, -300, -124, -31], "600 K": [-586, -388, -199, -62], "900 K": [-639, -441, -248, -89]}, "seebeck_coefficient_with_scattering_by_density_of_states_microvolt_per_K": {"300 K": [-448, -254, -91, -19], "600 K": [-538, -342, -157, -38], "900 K": [-591, -393, -203, -58]}, "conductivity_over_relaxation_time_1e18_per_ohm_m_s": {"300 K": [0.069, 0.68, 6.8, 63], "600 K": [0.067, 0.67, 6.7, 62], "900 K": [0.066, 0.66, 6.5, 62]}, "fermi_level_above_the_conduction_band_bottom_eV": {"300 K": [-0.08, -0.02, 0.07, 0.34], "600 K": [-0.22, -0.1, 0.04, 0.33], "900 K": [-0.38, -0.2, -0.01, 0.32]}, "conductivity_mass_in_electron_masses": {"300 K": [0.41, 0.41, 0.42, 0.45], "600 K": [0.42, 0.42, 0.42, 0.45], "900 K": [0.43, 0.43, 0.43, 0.46]}, "seebeck_mass_in_electron_masses": {"300 K": [1.0, 1.0, 1.0, 1.0], "600 K": [1.0, 1.0, 1.0, 1.0], "900 K": [1.0, 1.0, 1.0, 1.0]}, "highest_power_factor_over_relaxation_time_1e10_W_per_m_K2_s": {"300 K": 11, "600 K": 29, "900 K": 53}, "doping_at_that_power_factor_per_cm3": {"300 K": 9e+19, "600 K": 3e+20, "900 K": 5e+20}, "seebeck_coefficient_at_that_power_factor_microvolt_per_K": {"300 K": -129, "600 K": -131, "900 K": -134}, "gap_of_these_bands_eV": 3.38}, "structure": {"cell": {"a": 5.696}, "sites": [["Ca", "4a", 0, 0, 0], ["S", "4b", 0.5, 0.5, 0.5]], "relaxed_in": "r²SCAN", "starting_structure": "a measured one from the Crystallography Open Database"}, "ground_state": {"method": "r²SCAN", "program": "dft", "energy_above_hull_meV_per_atom": 0, "magnetic_order": "none"}, "notes_on_the_results": {"notes": ["The bands are r²SCAN's, corrected by a fit to HSE06's own levels at 58 k-points. Near the edges the fit misses a point that is left out of it by about 1 meV, on average.", "The bands have a gap of 3.38 eV, against a gap of 2.77 eV in r²SCAN with spin–orbit coupling.", "Within 0.3 eV of their bottom, the conduction bands have minima at X (3 valleys). Valleys with a barrier of under 15 meV between them count as one."], "on_the_method": {"known_error": "In our only tests with gaps over 1 eV in r²SCAN, on three oxides and TiCoSb, whose gaps reach 2.2 eV, it fell short of all 14 measured coefficients, typically by a third."}}, "run_times": {"this_property": ["r²SCAN+SOC single point with band energies, 4 runs (2 atoms, 6×6×6 k-mesh): from 4 s (bands at 10 k-points) to 7 s (bands at 71 k-points) on 4 vCPUs (AMD EPYC), summing to 22 s.", "Gaussian-process model of a hybrid's correction to the bands, 3 runs: 1 to 2 s each on 4 vCPUs (AMD EPYC), summing to 4 s.", "HSE06+SOC single point with band energies, 2 runs (2 atoms, 5×5×5 k-mesh, light settings): 14 s (bands at 28 k-points) and 15 s (bands at 20 k-points) on 16 vCPUs (AMD EPYC).", "BoltzTraP2, band interpolation and Boltzmann transport (2 atoms, 4 bands, 108 irreducible k-points): 6 s on 4 vCPUs (AMD EPYC).", "BoltzTraP2, band interpolation and search for valleys (2 atoms, 4 bands, 108 irreducible k-points): 4 s on 4 vCPUs (AMD EPYC).", "Together these used 10 vCPU-minutes."]}}